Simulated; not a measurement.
{"formula": "TiFeRuSn", "space_group": "F-43m", "property": "phonon spectrum", "method": {"name": "harmonic phonons by finite displacements in r²SCAN", "program": "The DFT code for the forces and phonopy 4.13 for the interpolation, with our own scripts for the force constants and sums", "known_error": "In our tests of r²SCAN on magnetic insulators, mostly with a U, the highest optical frequency at Γ, without any longitudinal shift, was typically 1% from the measured one and at worst 35% (17 crystals), and the entropy, which lacks the spins' part, up to 22% too low (4)."}, "notes": ["The force constants are from frozen waves at 4 distinct wavevectors, on a superlattice that is at least 8 Å across.", "Its magnetic state has less symmetry than its space group, as has any distortion that comes with it, which can split modes, and where it makes two kinds of one named point, the softer is listed.", "On a superlattice under 10 Å across the displacements may be off by 5% or more, since it has few of the long waves on which they rest.", "The sums over the modes are given whether or not the crystal survives to each temperature, and leave out anharmonicity, thermal expansion and the spins' part.", "An instability between the calculated wavevectors could be missed, as could a weak one to a uniform strain.", "The Debye temperature is that of a Debye spectrum with the same mean frequency, and can lie far from the usual one, which rests on the sound waves.", "The dispersion's lines are in the reciprocal axes of the conventional cell, and run from Γ up to the wave that doubles the primitive cell. A point with * is interpolated, which is least sure for the lowest branches, and can make a real mode imaginary. On a superlattice under 10 Å across, a low mode with * can be off by half or more, as one was in our test of HfVGe. The moments make some equivalent directions unlike. Each line is only one of those, and its indices don't say which. Without the LO–TO splitting, its longitudinal modes may be too low at ζ = 0, and any interpolated point is less sure.", "The values leave out spin–orbit coupling.", "The remaining notes are on the crystal's structure and ground state.", "r²SCAN puts the magnetic metals Cr, Fe and Co too low in energy beside many of their compounds, so one that has been made can seem unstable, most of all where that element is among its competing phases.", "r²SCAN can choose the wrong magnetic order, or give one to a crystal that really has none."], "caution": "Some of these results are doubtful; see the notes after them.", "values": {"has_imaginary_modes": false, "highest_frequency_cm-1": 301, "optical_frequencies_at_gamma_cm-1": [220, 220, 221, 230, 230, 231, 237, 240, 240], "frequencies_at_zone_boundary_cm-1": {"L": [116, 117, 174, 179, 180, 206, 228, 229, 242, 244, 244, 275], "X": [118, 119, 156, 182, 184, 200, 212, 212, 239, 260, 261, 301]}, "dispersion_cm-1": {"(ζ, 0, 0)": {"ζ = 0": [0, 0, 0, 220, 220, 221, 230, 230, 231, 237, 240, 240], "ζ = 1/4*": [41, 43, 84, 209, 212, 214, 230, 231, 235, 242, 244, 245], "ζ = 1/2*": [80, 82, 148, 192, 197, 204, 225, 228, 229, 251, 252, 268], "ζ = 3/4*": [109, 110, 161, 181, 185, 204, 219, 220, 229, 258, 258, 292], "ζ = 1": [118, 119, 156, 182, 184, 200, 212, 212, 239, 260, 261, 301]}, "(ζ, ζ, 0)": {"ζ = 0": [0, 0, 0, 220, 220, 221, 230, 230, 231, 237, 240, 240], "ζ = 1/4*": [62, 72, 109, 204, 209, 213, 226, 232, 237, 243, 246, 247], "ζ = 1/2*": [108, 113, 159, 194, 195, 208, 212, 229, 240, 251, 259, 260], "ζ = 3/4*": [119, 130, 149, 183, 194, 206, 210, 225, 239, 256, 259, 286], "ζ = 1": [118, 119, 156, 182, 184, 200, 212, 212, 239, 260, 261, 301]}, "(ζ, ζ, ζ)": {"ζ = 0": [0, 0, 0, 220, 220, 221, 230, 230, 231, 237, 240, 240], "ζ = 1/8*": [43, 43, 68, 213, 216, 216, 231, 232, 237, 237, 239, 245], "ζ = 1/4*": [80, 81, 124, 202, 203, 206, 230, 230, 240, 240, 245, 255], "ζ = 3/8*": [106, 107, 161, 187, 188, 206, 228, 229, 242, 243, 243, 269], "ζ = 1/2": [116, 117, 174, 179, 180, 206, 228, 229, 242, 244, 244, 275]}}, "density_of_states": {"bin_width_cm-1": 20, "percent_of_modes": [0, 0, 1, 1, 3, 9, 4, 6, 1, 15, 15, 16, 19, 7, 2, 0]}, "mean_frequency_cm-1": 201, "mean_frequency_by_element_cm-1": {"Ti": 232, "Fe": 213, "Ru": 188, "Sn": 171}, "debye_temperature_of_the_mean_frequency_K": 386, "widest_gap_cm-1": 0, "zero_point_energy_meV_per_atom": 37.4, "vibrational_free_energy_meV_per_atom": {"50 K": 37, "100 K": 35, "200 K": 21, "298 K": -3, "600 K": -119, "1000 K": -332}, "vibrational_entropy_J_per_K_mol_atoms": {"50 K": 1.4, "100 K": 7.0, "200 K": 19.1, "298 K": 27.9, "600 K": 44.6, "1000 K": 57.1}, "isochoric_heat_capacity_J_per_K_mol_atoms": {"50 K": 3.9, "100 K": 13.1, "200 K": 20.8, "298 K": 23.0, "600 K": 24.4, "1000 K": 24.8}, "isochoric_specific_heat_at_298_K_J_per_g_K": 0.284, "mean_on_site_force_constant_N_per_m": {"Ti": 157, "Fe": 154, "Ru": 228, "Sn": 230}, "rms_displacement_along_one_axis_at_298_K_Å": {"Ti": 0.063, "Fe": 0.063, "Ru": 0.057, "Sn": 0.059}, "rms_displacement_along_one_axis_at_0_K_Å": {"Ti": 0.04, "Fe": 0.039, "Ru": 0.032, "Sn": 0.031}}, "structure": {"cell": {"a": 6.158}, "sites": [["Ti", "4a", 0, 0, 0], ["Fe", "4c", 0.25, 0.25, 0.25], ["Ru", "4d", 0.75, 0.75, 0.75], ["Sn", "4b", 0.5, 0.5, 0.5]], "relaxed_in": "r²SCAN", "starting_structure": "a calculated one from the Open Quantum Materials Database"}, "ground_state": {"method": "r²SCAN", "program": "dft", "energy_above_hull_meV_per_atom": 83, "magnetic_order": "antiferromagnetic"}, "notes_on_the_results": {"notes": ["With so small a gap the electrons are smeared by 0.15 eV, as a metal's are, which can put some of them across it.", "The band gap in r²SCAN is too small for Born charges, so the LO–TO splitting is left out near Γ, and the top of each band of modes may be too low. So may the highest frequency, and any gap between the bands may be too wide or not be real.", "The zone's boundary is listed only where a wave doubles the cell. The softest mode there has 55% of its kinetic energy on Sn and 38% on Ru, and moves the atoms mostly across the wavevector. Sn moves furthest.", "The spectrum has no gap wider than 6 cm⁻¹.", "The forces are those of its calculated antiferromagnetic order at 0 K.", "The remaining notes are on the crystal's structure and ground state.", "Calculated moments can open a gap as narrow as this crystal's in one that is really a metal, as r²SCAN's do in TaSe₂, though a real gap may also be wider."]}, "run_times": {"this_property": ["r²SCAN single point, 29 runs (spin-polarised): from 28 s (8 atoms, 1,372 k-points) to 4.3 min (16 atoms, 686 k-points) on 16 vCPUs, summing to 71 min.", "phonopy, phonon spectrum and thermal properties from given force constants (4 atoms): 2 s on 4 vCPUs (AMD EPYC).", "phonopy, phonon density of states from given force constants (4 atoms): 1 s on 4 vCPUs (AMD EPYC).", "phonopy, phonon dispersion from given force constants (4 atoms): 1 s on 4 vCPUs (AMD EPYC).", "Together these used 19 vCPU-hours."]}}